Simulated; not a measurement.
{"formula": "Ba2YNpO6", "space_group": "C2/m", "property": "relaxed structure and formation energy", "method": {"name": "r²SCAN+U (U = 1 eV on Np)", "program": "dft", "known_error": "On 18 oxides and halides of Np and Pu in our tests, each left out of the fit of its elements' energies, it missed measured formation enthalpies by 0.04 eV per atom on average, but, partly against estimated enthalpies, it put some halides 0.05 to 0.27 too low."}, "notes": ["A learned potential took the relaxation's first steps, and DFT finished it. No distortion of lower symmetry was looked for, except any that an order of spins or orbitals brings, so the crystal may be unstable against one.", "The values with spin–orbit coupling rest on a further run, with no atom moved and the spins started along c. All the others leave it out.", "The hull is built from a list of measured and predicted phases of these elements, in the same method. Most of those were relaxed by a learned potential and then loosely by DFT, which in a few left the potential's cell as it was.", "The energies of the metals with a U, and of O₂, F₂ and Cl₂, each have a shift that is fitted to measured formation enthalpies.", "A label such as O1 counts that element's sites, in the structure's order.", "The formation energy is relative to bcc Ba, hcp Y (ferromagnetic in r²SCAN, unlike the real metal; the moments lower that metal by about 40 meV per Y atom), Np's fitted energy and O₂'s fitted energy.", "The moments on neptunium are the spins alone, without the orbital moment, which opposes the spin and is usually as large or larger. The real moments on neptunium, and their order, may be quite different, or they may vanish.", "Neptunium has no stable isotope, so this crystal is radioactive.", "Its gap is called direct or indirect in the zone of the magnetic cell, which is twice as large as the crystal's primitive cell and folds its bands.", "The formation energy isn't corrected for spin–orbit coupling.", "In our tests on NpO₂ and PuO₂, the gap in r²SCAN+U was 0.9 to 1.4 eV too narrow (against the measured gaps in McCleskey et al., J. Appl. Phys. 113, 013515, 2013).", "With spin–orbit coupling a gap in r²SCAN+U is usually too narrow, so it needn't be nearer the real one than the gap without.", "r²SCAN+U can choose the wrong magnetic order, or give one to a crystal that really has none."], "caution": "Some of these results are doubtful; see the notes after them.", "values": {"formation_energy_eV_per_atom": -3.483, "energy_above_hull_meV_per_atom": 0, "band_gap_eV": 1.8, "gap_is_direct": true, "least_direct_gap_eV": 1.8, "density_g_per_cm3": 7.06, "volume_Å3_per_atom": 16.38, "magnetic_order": "antiferromagnetic", "kind_of_order_is_decided_in_this_method": true, "net_moment_μB_per_formula_unit": 0.0, "band_gap_with_spin_orbit_eV": 1.56, "dimensions_of_bonding": 3, "is_polar": false, "nearest_neighbours_Å": {"Np–O": 2.14, "Y–O": 2.25, "Ba–O": 2.71}, "neighbours": {"Ba": "11 O at 2.71 to 3.35 Å [1 more O at 3.48 Å]", "Y": "6 O (4 at 2.25 and 2 at 2.27 Å) [YO₆ octahedron]", "Np": "6 O (2 at 2.14 and 4 at 2.15 Å) [NpO₆ octahedron]", "O1": "1 Np at 2.14 Å, 1 Y at 2.27 Å and 3 Ba (1 at 2.71 and 2 at 3.10 Å)", "O2": "1 Np at 2.15 Å, 1 Y at 2.25 Å and 4 Ba (2 at 2.81 to 2.82 and 2 at 3.32 to 3.35 Å)"}, "shortest_distances_of_other_pairs_Å": {"Ba–Y": 3.74, "Ba–Np": 3.74}, "lowest_mixture_of_other_formulas": [{"formula": "Ba3NpO6", "space_group": "P2_1/c", "share_of_atoms": 0.5, "formation_energy_eV_per_atom": -3.19, "structure_is_from": "our own calculations"}, {"formula": "BaNpO3", "space_group": "Pnma", "share_of_atoms": 0.25, "formation_energy_eV_per_atom": -3.444, "structure_is_by_analogy": true}, {"formula": "Y2O3", "space_group": "Ia-3", "share_of_atoms": 0.25, "formation_energy_eV_per_atom": -3.96, "structure_is_from": "the Materials Project"}], "energy_above_that_mixture_meV_per_atom": -37}, "structure": {"cell": {"a": 10.603, "b": 6.123, "c": 6.192, "beta": 125.43}, "sites": [["Ba", "4i", 0.2511, 0, 0.7582], ["Y", "2a", 0, 0, 0], ["Np", "2d", 0, 0.5, 0.5], ["O", "4i", 0.2573, 0, 0.3267], ["O", "8j", 0.0397, 0.2563, 0.7842]], "relaxed_in": "r²SCAN+U (U = 1 eV on Np)", "before_relaxation": {"source": "a calculated one from the Alexandria database", "space_group": "I4/m", "cell": {"a": 6.156, "c": 8.845}, "sites": [["Ba", "4d", 0, 0.5, 0.25], ["Y", "2a", 0, 0, 0], ["Np", "2b", 0, 0, 0.5], ["O", "4e", 0, 0, 0.2568], ["O", "8h", 0.209, 0.3056, 0]]}}, "notes_on_the_results": {"notes": ["The lowest orders that were compared lie within 1 meV per magnetic atom of each other, so in this method the crystal would order only below about 10 K, if at all, unless other pairs of spins couple more strongly.", "The crystal's relaxation began in space group I4/m with 10 atoms in the primitive cell, and didn't keep that symmetry.", "Through its 11 O, Ba shares faces with 4 Ba, 3 Y and 3 Np, edges with 2 Ba, 1 Y and 1 Np, and corners with 10 Ba. Through its 6 O, Y shares faces with 6 Ba, edges with 2 Ba, and corners with 6 Np. Through its 6 O, Np shares faces with 6 Ba, edges with 2 Ba, and corners with 6 Y.", "Another structure of this formula, one from Alexandria in space group I4/m, lies 3 meV per atom above the crystal, which counts as a tie, and has nearly the same volume.", "Occupations of the f shells' natural orbitals, out of 1 for each spin, with U = 1 eV on Np: Np, majority 1.00, 0.99, 0.29, 0.28, 0.19, 0.10, 0.09 and minority 0.18 × 2, 0.17, 0.08 × 2, 0.06, 0.00. These 5f orbitals are found without spin–orbit coupling, which would mix them, so the real states are combinations of them.", "The electrons with a U may settle in several states, and this is the lowest that a search found in this cell. The orbitals with a U have less symmetry than the starting structure, and the atoms were free to follow. An order of f orbitals can distort a crystal far more here than it really does."]}, "run_times": {"relaxation_and_ground_state": ["The learned potential PET-OMat, first guess at the structure, which DFT may not use (10 atoms): 9 s on 4 vCPUs (AMD EPYC).", "r²SCAN+U single point, 11 runs: from 11 s (10 atoms, 60 k-points, light settings) to 1.8 min (10 atoms, 60 k-points, spin-polarised) on 4 vCPUs (Intel Xeon), summing to 7.8 min.", "r²SCAN+U single point, 6 runs (spin-polarised): from 7 s (10 atoms, 4×4×4 k-mesh) to 43 s (20 atoms, 32 k-points, light settings) on 16 vCPUs, summing to 2.1 min.", "r²SCAN+U search for the lowest filling of the orbitals, 3 runs (spin-polarised, light settings): from 27 s (10 atoms, 3×3×3 k-mesh) to 70 s (10 atoms, 16 k-points) on 4 vCPUs (Intel Xeon), summing to 2.5 min.", "r²SCAN+U relaxation (10 atoms, 4×4×4 k-mesh, spin-polarised, 14 steps): 11 min on 4 vCPUs (Intel Xeon).", "r²SCAN+U relaxation, 4 runs (spin-polarised): from 72 s (20 atoms, 108 k-points, 2 steps) to 2.2 min (10 atoms, 60 k-points, 9 steps) on 16 vCPUs, summing to 6.5 min.", "r²SCAN+U single point with band energies, 3 runs (20 atoms, spin-polarised): from 28 s (24 k-points, bands at 11 k-points) to 2.1 min (108 k-points, bands at 133 k-points) on 16 vCPUs (Intel Xeon), summing to 4.2 min.", "r²SCAN+U+SOC single point with band energies, 2 runs (20 atoms, 24 k-points): 69 s (bands at 11 k-points) and 20 min (with a search for the band edges over many further k-points) on 16 vCPUs.", "Together these used 11 vCPU-hours."]}}